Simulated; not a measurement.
{"fragment": "Mo(HN(CH3)2)(N(CH3)2)2(NH2)", "formula": "MoC6H21N4", "face": "β-Mo₂N(001)", "about": "Part of a network of reactions for the thermal atomic layer deposition of Mo2N on itself. The slab was cut from the crystal at rev-vdW-DF2's lattice (a = 4.244, c = 7.987 Å), and is 10.3 Å thick, with its lowest 67% of atoms held and Mo and N outermost. In rev-vdW-DF2 it had the lowest surface energy of 12 endings with the film's own formula, of 8 low-index faces that aren't polar, each in its smallest cell. In rev-vdW-DF2's tests of this slab with Cl, CO and an adatom, a finer k-mesh than the energies' moved an energy of adsorption by up to 0.03 eV (1.3%), a wider cell (where the site was the same) by 0.01 eV (0.4%), and more held layers by 0.01 eV (0.6%), where the percentages are of those energies' mean size. In rev-vdW-DF2 3.5% of the bulk crystal's phonon modes are imaginary, down to 125i cm⁻¹, so it may distort, though this slab didn't. By that functional's static energies this ending would take up more N wherever the film is stable, so a lone fragment here binds to a face that would probably be partly covered. Vibrations are taken on a rigid slab, so by the reduced mass the stretch of a bond to one of its N, other than H's, can be a quarter or more too low. The film is taken to be this form of the crystal, though it may grow in another, or be amorphous.", "method": "Plane-wave PAW DFT. rev-vdW-DF2 made the structures and vibrations, from starts that learned potentials proposed, and r²SCAN+rVV10, optB88-vdW and RPBE are single points on those structures. optB88-vdW is close kin to rev-vdW-DF2, so their agreement shows little, and RPBE has no dispersion, so it binds large fragments too weakly. A star marks what is adsorbed. Each fragment is alone in its cell on a clean face, where a film that grows is crowded and rough. Energies are electronic, with no zero-point energy unless they say so. The slab is Mo108N54, with its lowest 108 atoms held, in a cell of 1.62 nm² by 30 Å, with a dipole correction. Its k-mesh is 2×2 shifted for structures and 2×2 shifted for energies, which are extrapolated from a Gaussian smearing of 0.2 eV. Each energy had a search for lower electronic states. rev-vdW-DF2's also tested for a magnet, and the other methods have spin only where it found one. Free molecules and solids were relaxed in rev-vdW-DF2 too, in cells and meshes of their own, and each method has one cutoff for them and the slab. Atoms count as bonded within 1.22 times the sum of their covalent radii plus 0.1 Å, and hollows of different stacking aren't told apart. Wavenumbers are with the slab held still, so by the reduced mass the stretch of a bond to one of its atoms is too low, by up to about half where that atom is much the lighter.", "search": "The learned potential PET-MAD relaxed 112 starts, which were made by docking it at random sites. It then tried 96 changes to the lowest. Another learned potential relaxed 144 more starts. DFT relaxed 3 of the proposed structures.", "known_errors": ["Against 9 binding energies of H, O and small molecules on Ru, Rh and Ir, derived from measurements, the mean absolute error was 0.33 eV (29% of the mean size) in rev-vdW-DF2, 0.49 (43%) in r²SCAN+rVV10, 0.33 (29%) in optB88-vdW and 0.29 (25%) in RPBE. In rev-vdW-DF2, all of them were too strong. RPBE's error is mostly that of NH₃ and two alkanes, which it binds too weakly or not at all. In rev-vdW-DF2, 7 differences between them of over 0.2 eV (0.61 on average) were 25% off, and 100% had the right sign. So rev-vdW-DF2 missed our pass mark (0.2 eV and 25%, with differences under 50% off and 85% right in sign). Trends between faces are barely tested. No measured case had a halogen, a precursor or a large ligand, or was on Mo or a compound.", "In all 26 whole reactions that were checked against tabulated enthalpies (of metal halides, carbonyls and RuO₄), all four methods put the way from the gaseous precursor to the film too far uphill, by a mean 1.6 to 1.9 eV a molecule (47% to 57% of the mean size). Their spread doesn't show this error, and how it's shared among the steps is unknown.", "A random 75 early fragments were searched again, about three times as hard and from another seed. In rev-vdW-DF2 that found a state over 0.1 eV lower (3% of a mean formation energy) in 6 of them, by at most 0.8 eV. The larger ones among them had had about 50 to 65 starts on PET-MAD, where later ones have 112."], "first_starts_that_became_something_else_on_PET-MAD": {"Mo(N(CH3)2)2(NH2)* + HN(CH3)2*": 16, "Mo(HN(CH3)2)(N(CH3)2)(NH2)* + N(CH3)2*": 7, "Mo(HN(CH3)2)(N(CH3)2)2* + NH2*": 1}, "formation_energy_eV": {"reaction": "Mo(solid) + 6 CH4(g) + 4 NH3(g) → Mo(HN(CH3)2)(N(CH3)2)2(NH2)* + 7.5 H2(g)", "rev-vdW-DF2": 2.07, "r²SCAN+rVV10": 2.34, "optB88-vdW": 1.67, "RPBE": 6.56, "range": "4.89 eV, 155% of their mean size (0.67 eV without RPBE)", "signs": "agree"}, "in_rev-vdW-DF2": {"bonded": "Mo to 4 Mo; N to 1 Mo (×3)", "bonds_to_the_slab_Å": {"Mo1–Mo(s)": [2.4, 2.83, 2.84, 3.06], "N16–Mo(s)": [2.19], "N25–Mo(s)": [2.19], "N30–Mo(s)": [2.13]}, "own_bonds_Å": {"Mo1–N6": 2.31, "C2–N6": 1.48, "N6–C8": 1.48, "Mo1–N16": 2.23, "C12–N16": 1.47, "N16–C17": 1.47, "Mo1–N25": 2.24, "C21–N25": 1.47, "N25–C26": 1.47, "Mo1–N30": 2.23}, "bader_charge_e": -0.5, "bader_charges_e": {"Mo1": 1.03, "C2": 0.31, "N6": -0.99, "C8": 0.29, "C12": 0.3, "N16": -1.08, "C17": 0.3, "C21": 0.3, "N25": -1.08, "C26": 0.29, "N30": -1.16}, "work_function_eV": {"clean": 4.16, "with_it": 2.92}, "d_band_centre_of_the_bonded_atoms_when_clean_eV": -0.31, "largest_move_of_a_slab_atom_Å": 0.38, "wavenumbers_cm-1": "41 72 86 106 109 138 146 159 170 178 185 208 218 227 236 246 248 276 286 289 298 305 346 354 364 370 382 421 423 454 459 510 513 562 661 669 873 898 902 981 993 998 1000 1039 1052 1053 1087 1090 1104 1109 1113 1177 1181 1187 1238 1351 1352 1382 1383 1387 1398 1410 1412 1416 1419 1422 1432 1435 1438 1447 1448 1455 1458 1461 1513 2702 2739 2815 2839 2846 2878 2884 2898 2907 2917 3006 3012 3024 3034 3041 3041 3051 3059 3353 3373 3431", "poses_and_their_eV_above_it_on_the_structures_mesh": [["Mo to 4 Mo; N to 1 Mo (×3)", 0.0], ["Mo to 4 Mo; N to 1 Mo (×3)", 0.27]], "structure_Å": "Mo1 0.00 0.00 1.71; C2 0.09 0.41 4.91; H3 0.19 1.50 4.90; H4 -0.96 0.14 4.75; H5 0.42 0.04 5.90; N6 0.92 -0.17 3.83; H7 0.82 -1.19 3.91; C8 2.36 0.12 4.04; H9 2.52 1.20 4.02; H10 2.70 -0.28 5.01; H11 2.94 -0.33 3.22; C12 1.08 2.89 2.50; H13 1.06 2.98 3.60; H14 2.00 2.36 2.19; H15 1.13 3.94 2.11; N16 -0.12 2.20 2.00; C17 -1.25 2.88 2.66; H18 -1.24 2.73 3.76; H19 -1.19 3.97 2.48; H20 -2.22 2.56 2.27; C21 -1.24 -2.84 2.71; H22 -1.23 -2.60 3.79; H23 -1.18 -3.95 2.62; H24 -2.21 -2.56 2.29; N25 -0.11 -2.22 2.00; C26 1.09 -2.91 2.50; H27 2.01 -2.39 2.20; H28 1.07 -3.00 3.61; H29 1.13 -3.96 2.13; N30 -2.22 0.00 1.90; H31 -2.68 -0.82 2.31; H32 -2.67 0.82 2.31; Mo(s) 1.66 -0.01 -0.01; Mo(s) -2.36 -0.01 -0.23; Mo(s) -0.28 -2.10 -0.18; Mo(s) -0.28 2.08 -0.18"}, "run_times": ["a search for a fragment's poses with the learned potential PET-MAD (194 atoms): 1,641 s on 16 vCPUs (AMD EPYC).", "relaxations with a learned potential, and not DFT (194 atoms): 51 s on one shared H100.", "a run of the DFT code that needed more memory (194 atoms): 3,357 s on 16 vCPUs (Intel Xeon).", "rev-vdW-DF2 relaxation of a slab (194 atoms): 2,122 s on 32 vCPUs (Intel Xeon).", "rev-vdW-DF2 relaxation of a slab, 3 runs (162 to 194 atoms): 446 to 1,226 s each on 16 vCPUs (AMD EPYC, Intel Xeon).", "rev-vdW-DF2 single point on a slab, with a search for lower electronic states, 3 runs (162 to 194 atoms): 199 to 865 s each on 16 vCPUs (AMD EPYC, Intel Xeon).", "r²SCAN+rVV10 single point on a slab, with a search for lower electronic states, 2 runs (162 to 194 atoms): 363 to 519 s each on 16 vCPUs (AMD EPYC, Intel Xeon).", "optB88-vdW single point on a slab, with a search for lower electronic states, 2 runs (162 to 194 atoms): 121 to 418 s each on 16 vCPUs (AMD EPYC, Intel Xeon).", "RPBE single point on a slab, with a search for lower electronic states, 2 runs (162 to 194 atoms): 101 to 142 s each on 16 vCPUs (Intel Xeon).", "rev-vdW-DF2 force constants of an adsorbate by finite differences in the DFT code, 6 runs (194 atoms): 2,035 to 3,510 s each on 16 vCPUs (AMD EPYC, Intel Xeon)."]}